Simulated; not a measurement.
{"formula": "Ca2LaRuO6", "space_group": "Pc", "property": "surface energy and band edges", "of": {"face": "(0 1 1)", "terminations": ["1.5 Ca (out of 2 Ca), with O at 0.74 Å and Ca at 0.91 Å beneath it as cut", "0.5 Ca (out of 2 Ca), with O at 0.73 Å and La at 0.93 Å beneath it as cut"]}, "method": {"name": "r²SCAN on a slab", "program": "dft"}, "notes": ["The cut shares one plane's atoms unevenly between the two sides, and a face that ends in a whole plane can have very different values.", "The cut breaks 17.9 Ca–O (2.25 to 2.95 Å) and 7.2 La–O (2.41 to 2.92 Å) bonds per nm², for the two new faces together.", "The slab's two sides differ, so its energy and stress are their means, and any pair of numbers is in the order of the terminations.", "The slab is bare and stoichiometric. A learned potential (PET-OMat) chose its cut.", "The remaining notes are on the crystal's structure and ground state.", "r²SCAN can choose the wrong magnetic order, or give one to a crystal that really has none."], "caution": "Some of these results are doubtful; see the notes after them.", "values": {"mean_surface_energy_J_per_m2": null, "ionisation_energy_eV": null, "electron_affinity_eV": null}, "structure": {"cell": {"a": 5.603, "b": 5.854, "c": 9.805, "beta": 124.66}, "sites": [["Ca", "2a", 0, 0.1905, 0], ["Ca", "2a", 0.2649, 0.2467, 0.7475], ["La", "2a", 0.5256, 0.305, 0.4938], ["Ru", "2a", 0.7631, 0.2497, 0.2453], ["O", "2a", 0.0978, 0.2018, 0.4751], ["O", "2a", 0.423, 0.2932, 0.0181], ["O", "2a", 0.5323, 0.0679, 0.2967], ["O", "2a", 0.6549, 0.4703, 0.8099], ["O", "2a", 0.8767, 0.0264, 0.6816], ["O", "2a", 0.9968, 0.4298, 0.1947]], "relaxed_in": "r²SCAN", "starting_structure": "a calculated one from the Materials Project", "slab": {"atoms": 200, "thickness_A": 23.7, "surface_cell": {"a": 9.97, "b": 11.21, "gamma": 90.2}}}, "ground_state": {"method": "r²SCAN", "program": "dft", "energy_above_hull_meV_per_atom": 0, "magnetic_order": "antiferromagnetic"}, "notes_on_the_results": {"notes": ["As cut, the slab has an electric field inside, from a polar cut or from charge that passes between its sides, and it wasn't relaxed. Another termination of this face needn't have one. Such a field tilts a slab's levels, and makes its energy depend on its thickness. So its figures are unreliable, and none is given as a value.", "The remaining notes are on the crystal's structure and ground state.", "Without a U, the gap in r²SCAN of a compound with moments on an open d shell can be several times too narrow.", "The ground state leaves out spin–orbit coupling, which is strong on Ru, and can change or remove the moments, and with them the order and any gap."], "on_the_method": {"known_error": "None applies, since it gives no value."}}, "run_times": {"this_property": ["The learned potential PET-OMat, first guess at the structure, which DFT may not use (40 atoms): 10 s on 4 vCPUs (Intel Xeon).", "The learned potential PET-OMat, screening and relaxations of candidate slabs, 6 runs: from 12 s (at most 96 atoms) to 12 min (at most 200 atoms, 9 faces) on 16 vCPUs (AMD EPYC), summing to 26 min.", "r²SCAN relaxation in a fixed cell, 4 runs (4 k-points, spin-polarised, cell with vacuum): from 94 s (80 atoms, 6 steps) to 3.0 min (120 atoms, 7 steps) on 16 vCPUs (AMD EPYC), summing to 9.8 min.", "r²SCAN single point, 18 runs (spin-polarised): from 17 s (40 atoms, 3×3×3 k-mesh) to 15 min (200 atoms, 6 k-points, cell with vacuum) on 16 vCPUs, summing to 78 min.", "r²SCAN single point, 5 runs (spin-polarised, cell with vacuum): from 8.8 min (120 atoms, 49 k-points) to 36 min (200 atoms, 30 k-points) on 32 vCPUs, summing to 96 min.", "r²SCAN single point with band energies, 3 runs (spin-polarised): from 18 s (40 atoms, 16 k-points, bands at 1 k-point) to 7.8 min (120 atoms, 9 k-points, bands at 14 k-points, cell with vacuum) on 16 vCPUs (AMD EPYC), summing to 14 min.", "HSE06 single point with band energies (40 atoms, 16 k-points, bands at 3 k-points, spin-polarised): 76 s on 32 vCPUs (AMD EPYC).", "HSE06 single point, 2 runs (80 atoms, 4 k-points, spin-polarised, cell with vacuum): 5.7 to 6.3 min each on 16 vCPUs (AMD EPYC).", "Together these used 89 vCPU-hours.", "These runs were for 7 cuts of its faces together."]}}